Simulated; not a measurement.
{"formula": "Sr2CaBi2", "space_group": "P-3m1", "property": "Seebeck coefficient against doping and temperature", "of": {"carriers": "holes"}, "method": {"name": "Boltzmann equation at a constant relaxation time, on r²SCAN's bands with spin–orbit coupling and without rVV10", "program": "The DFT code and BoltzTraP2 26.3.1", "known_error": "In our tests on 18 doped crystals with gaps under 1 eV in r²SCAN, it missed 76 measured coefficients by 24 μV/K in the median, and nine in ten by under 100."}, "notes": ["BoltzTraP2 interpolated the bands from 114 k-points that symmetry leaves distinct, and misses further points near the edges by about 1 meV.", "The undoped values hang on the gap, and the coefficient above all on the assumption that electrons and holes have the same relaxation time. At 300 K they hold only for a perfect crystal, since a real one's defects can outnumber so few carriers.", "Each mass is that of one parabolic band with as many holes and the same conductivity or Seebeck coefficient. Those are of the holes alone, and count the undoped crystal's own among them.", "The values without an axis are for grains of all orientations side by side.", "While one sign of carrier conducts, the coefficient depends on how the relaxation time changes with energy, and not on its length. The second set of values has scattering in proportion to the density of states, which in doped crystals missed measurements by more, nearly always falling short, and sometimes had the wrong sign.", "The highest power factor is sought among the dopings of 10¹⁷ to 10²¹ per cm³ that give the coefficient the carriers' own sign, and leave the Fermi level within 0.5 eV of the gap.", "Doping only moves the Fermi level in the static crystal's bands, which is crude at 10²¹ per cm³. Phonon drag and polarons are left out, and whether the crystal can be so doped or so heated isn't calculated.", "The remaining notes are on the crystal's structure and ground state.", "The ground state's two gaps alone don't show whether spin–orbit coupling has inverted the bands.", "Without spin–orbit coupling, the gap in r²SCAN+rVV10 of a compound of Pb, Bi or Po can be far wider than the real one, as it is in PbTe and Bi₂Te₃.", "With spin–orbit coupling a gap in r²SCAN+rVV10 is usually too narrow, unless the bands are inverted, so it needn't be nearer the real one than the gap without."], "caution": "Some of these results are doubtful; see the notes after them.", "values": {"net_doping_per_cm3": [1e+18, 1e+19, 1e+20, 1e+21], "seebeck_coefficient_microvolt_per_K": {"300 K": [381, 201, 75, 20], "600 K": [391, 302, 137, 41], "900 K": [0, 288, 185, 61]}, "seebeck_coefficient_with_scattering_by_density_of_states_microvolt_per_K": {"300 K": [287, 116, 29, -14], "600 K": [75, 209, 68, -20], "900 K": [-165, 88, 104, -14]}, "seebeck_coefficient_by_axis_microvolt_per_K": {"a": {"300 K": [380, 207, 95, 31], "600 K": [199, 325, 167, 62], "900 K": [-242, 182, 219, 88]}, "c": {"300 K": [381, 200, 71, 15], "600 K": [445, 297, 130, 31], "900 K": [189, 321, 176, 47]}}, "conductivity_over_relaxation_time_1e18_per_ohm_m_s": {"300 K": [0.11, 0.97, 6.9, 32], "600 K": [0.09, 0.75, 6.2, 30], "900 K": [0.38, 0.69, 5.2, 27]}, "conductivity_over_relaxation_time_by_axis_1e18_per_ohm_m_s": {"a": {"300 K": [0.025, 0.23, 1.9, 16], "600 K": [0.03, 0.2, 1.9, 15], "900 K": [0.25, 0.25, 1.8, 13]}, "c": {"300 K": [0.27, 2.5, 17, 65], "600 K": [0.21, 1.9, 15, 62], "900 K": [0.64, 1.6, 12, 56]}}, "undoped_seebeck_coefficient_microvolt_per_K": {"300 K": -218, "600 K": -104, "900 K": -72}, "undoped_seebeck_coefficient_with_scattering_by_density_of_states_microvolt_per_K": {"300 K": -611, "600 K": -303, "900 K": -184}, "undoped_seebeck_coefficient_by_axis_microvolt_per_K": {"a": {"300 K": -620, "600 K": -376, "900 K": -285}, "c": {"300 K": 168, "600 K": 158, "900 K": 127}}, "undoped_conductivity_over_relaxation_time_1e18_per_ohm_m_s": {"300 K": 0.00037, "600 K": 0.053, "900 K": 0.38}, "undoped_conductivity_over_relaxation_time_by_axis_1e18_per_ohm_m_s": {"a": {"300 K": 0.00027, "600 K": 0.039, "900 K": 0.28}, "c": {"300 K": 0.00056, "600 K": 0.081, "900 K": 0.6}}, "undoped_carriers_of_each_sign_per_cm3": {"300 K": 1100000000000000.0, "600 K": 2.5e+17, "900 K": 2.6e+18}, "fermi_level_below_the_valence_band_top_eV": {"300 K": [-0.04, 0.02, 0.14, 0.43], "600 K": [-0.16, -0.04, 0.11, 0.41], "900 K": [-0.23, -0.13, 0.07, 0.38]}, "conductivity_mass_in_electron_masses": {"300 K": [0.27, 0.29, 0.41, 0.88], "600 K": [0.36, 0.37, 0.46, 0.93], "900 K": [0.47, 0.47, 0.54, 1.0]}, "seebeck_mass_in_electron_masses": {"300 K": [0.42, 0.45, 0.56, 0.66], "600 K": [0.51, 0.52, 0.58, 0.68], "900 K": [0.57, 0.58, 0.61, 0.69]}, "highest_power_factor_over_relaxation_time_1e10_W_per_m_K2_s": {"300 K": 4.5, "600 K": 12, "900 K": 19}, "doping_at_that_power_factor_per_cm3": {"300 K": 3e+19, "600 K": 9e+19, "900 K": 2e+20}, "seebeck_coefficient_at_that_power_factor_microvolt_per_K": {"300 K": 125, "600 K": 144, "900 K": 155}, "gap_of_these_bands_eV": 0.4}, "structure": {"cell": {"a": 5.554, "c": 7.14}, "sites": [["Sr", "2d", "1/3", "2/3", 0.3107], ["Ca", "1a", 0, 0, 0], ["Bi", "2d", "1/3", "2/3", 0.7955]], "relaxed_in": "r²SCAN+rVV10", "starting_structure": "a guess, made by putting other elements into another crystal's structure, and relaxing or resizing it with learned potentials"}, "ground_state": {"method": "r²SCAN+rVV10", "program": "dft", "energy_above_hull_meV_per_atom": 64, "magnetic_order": "none"}, "notes_on_the_results": {"notes": ["The undoped crystal's own electrons and holes change the coefficient by 10 μV/K or more up to 10¹⁸ per cm³ at 600 K and up to 10¹⁹ at 900 K, and the second set's often at heavier doping and lower temperature too. Those values hang on the gap, and on giving electrons and holes the same relaxation time. r²SCAN usually makes a gap too narrow. HSE06 gives these bands a gap of 0.32 eV.", "The bands have a gap of 0.40 eV, against a gap of 0.56 eV without spin–orbit coupling.", "Within 0.3 eV of their top, the valence bands have maxima at Γ (one valley)."]}, "run_times": {"this_property": ["r²SCAN single point, 2 runs (5 atoms): 6 s (4×4×4 k-mesh) and 8 s (288 k-points) on 4 vCPUs (AMD EPYC).", "r²SCAN single point with band energies, 2 runs (5 atoms, 144 k-points): 9 s (bands at 4 k-points) and 19 s (bands at 104 k-points) on 4 vCPUs (AMD EPYC).", "r²SCAN+SOC single point with band energies, 3 runs (5 atoms, 108 k-points): from 8 s (bands at 38 k-points) to 13 s (bands at 42 k-points) on 16 vCPUs (Intel Xeon), summing to 31 s.", "r²SCAN+SOC single point with band energies (5 atoms, 108 k-points, bands at 11 k-points): 23 s on 4 vCPUs (Intel Xeon).", "BoltzTraP2, band interpolation and Boltzmann transport (5 atoms, 5 bands, 114 irreducible k-points): 7 s on 4 vCPUs (AMD EPYC).", "BoltzTraP2, band interpolation and search for valleys (5 atoms, 5 bands, 114 irreducible k-points): 5 s on 4 vCPUs (AMD EPYC).", "Together these used 13 vCPU-minutes."]}}